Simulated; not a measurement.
{"material": "amorphous SiO₂/largely crystalline HfO₂ with an oxide layer of 50% Dy and 50% Ge", "family": "dipole layers between amorphous silica and largely crystalline hafnia", "design": {"dopant": "Ge", "codopant": "Dy", "share": 50}, "added_cations_1e14_per_cm2": {"Dy": 3.63, "Ge": 3.63}, "method": "Learned potentials made this structure. NEP89 quenched the two films, and PET-MAD relaxed them, and then, with every mass set to 25 u, melted the middle of the stack at 5000 K, held it at 3200 K for 4.5 ps, cooled it to 1400 K in 9 ps and then to 100 K, and relaxed it. r²SCAN in our DFT code at 500 eV (PAW, Γ point, dipole correction) then relaxed it for up to 12 steps, towards 0.12 eV/Å. Atoms tagged 0 stayed where the potentials put them, and those tagged 2 moved as one body. The undoped stacks' and crystalline oxides' values were calculated beforehand in our DFT code, with the same PAW files. A threshold shift is the vacuum step of a blank, which is the same stack with a layer of HfO₂, less this stack's. The learned potential is poor for open 4f shells, so it melted Y in place of Dy, and only the DFT relaxation tells the two apart. There Dy is trivalent, with its 4f electrons held in the core, so their levels are left out of the gap.", "check_against_measurements": "This method missed its check: for six elements, differences between mean shifts were 0.32 V off, where 0.25 was allowed and predicting no change gives 0.44. That supports a large change's direction, and not its size. The other quantities are unchecked. Measured with Dy alone, in other stacks: about −0.25 V from a 1 nm cap, of which an unknown share reached the interface (Van Elshocht et al., Journal of Vacuum Science and Technology B 27, 209, 2009). No measured shift was compared for Ge.", "limits": "There is no silicon channel, gate metal or fixed charge, and the layer was put at the interface by hand. The potentials have no explicit long-range electrostatics. PET-MAD's energies favour large dipoles more than r²SCAN's do, so it probably exaggerates differences between layers. The slab's free faces can set its gap. The melt's height is fixed by an assumed volume for each oxide, which the added thickness mostly repeats.", "note": "This is one small glass. Its step scatters from glass to glass by 0.6 to 1.2 V, depending on the layer, so only the mean of many is a prediction. A state's shares are as our DFT code divides it among the atoms, and another division would give other shares.", "caution": "Some of these results are doubtful; see the notes after them.", "zero_of_the_shifts": "The blank only adds HfO₂ to HfO₂, which should shift nothing, yet its vacuum step lies 0.26 ± 0.05 V from that of the stack with no layer, for an unknown cause. So the zero of these shifts is unsure by about that much, and those from the blank were mostly more negative than the measured ones. This layer's mean shift is negative from the blank and positive from the stack with no layer, so the calculation doesn't show which way it moves a threshold.", "threshold_shift_of_all_cells_V": {"mean": -0.188, "standard_error": 0.068, "cells": 127, "mean_from_the_stack_with_no_layer": 0.074}, "r2SCAN": {"vacuum_step_hafnia_less_silica_eV": -1.608, "slab_gap_eV": 3.73, "highest_filled_state_shares": {"Si": 0.02, "O": 0.95, "Hf": 0.0, "Dy": 0.03, "Ge": 0.0}, "lowest_empty_state_shares": {"Si": 0.0, "O": 0.44, "Hf": 0.5, "Dy": 0.01, "Ge": 0.05}, "threshold_shift_V": 0.235, "largest_force_left_eV_per_angstrom": 0.107, "dopants": {"Dy": {"effective_coordination_number": 5.49, "oxygen_bond_angstrom": 2.266, "share_of_its_oxygens_on_Si": 0.38, "share_of_its_oxygens_on_Hf": 0.67}, "Ge": {"effective_coordination_number": 4.11, "oxygen_bond_angstrom": 1.777, "share_of_its_oxygens_on_Si": 0.12, "share_of_its_oxygens_on_Hf": 0.81}}, "Si_O_Si_bridges": 43, "oxygens_on_one_Si": 10, "O_O_bonds": 0}, "structure_from_the_learned_potentials": {"cell_angstrom": [10.5, 10.5, 29.0], "elements": "Si Si Si O Si O Si O O O O Si Si Si Si O O Si O Si Si O O Si O Si O O Si O O Si O Si O Si Si O Si Si Si O O O O O O O O Si O O O O Si O O O O O O O O O O O O O O O O O O Hf Hf O O O O O O O O O Hf O O O O O O O O Hf O O O Hf O Hf O O Hf O Hf Hf Hf O O O Hf O O Hf Hf O O Hf O O Hf Hf O O O Hf Hf O O Hf Hf O Hf O O O O Hf Hf O O Hf O O O Dy O O Dy O O Ge O O O O Ge Dy Ge O Dy O O O O Ge", "tags": "1011110001110111010111011010011010000100011100000101010010010000010101112111121121112221222121112212112211222222221122221121211112112121121212211111111111111111111111", "positions_angstrom": [[4.001, 8.323, 12.611], [4.583, 10.281, 6.084], [4.574, 6.164, 10.497], [9.857, 10.262, 12.022], [2.304, 1.967, 13.777], [8.21, 3.855, 10.034], [7.96, 3.932, 8.47], [3.571, 0.845, 5.327], [2.392, 4.998, 7.589], [2.569, 0.836, 12.62], [5.792, 6.814, 9.636], [1.658, 6.504, 13.383], [2.43, 1.911, 5.844], [3.567, 0.611, 11.379], [4.286, 3.133, 10.381], [3.0, 0.728, 9.845], [4.439, 0.126, 7.687], [1.544, 4.009, 11.671], [9.932, 1.533, 7.343], [8.949, 4.061, 11.48], [9.79, 9.964, 10.485], [4.61, 6.996, 11.885], [4.771, 2.489, 8.865], [6.2, 9.664, 14.222], [4.953, 4.576, 10.69], [3.667, 1.329, 8.489], [3.21, 6.348, 9.645], [2.744, 3.464, 5.415], [8.448, 7.494, 6.641], [1.333, 1.369, 14.93], [6.657, 9.196, 15.701], [3.612, 7.319, 6.372], [2.039, 5.492, 12.192], [7.721, 10.218, 5.903], [0.664, 5.128, 5.723], [2.115, 6.365, 8.42], [6.062, 6.389, 8.11], [1.458, 3.116, 13.008], [2.249, 4.91, 5.964], [8.604, 1.15, 8.196], [9.87, 1.815, 5.739], [2.666, 3.444, 10.602], [0.503, 9.411, 9.485], [8.481, 5.512, 12.01], [9.361, 3.34, 5.402], [0.924, 1.578, 5.274], [7.606, 2.42, 8.012], [9.434, 7.773, 7.919], [8.337, 8.736, 5.601], [10.288, 7.948, 9.227], [4.711, 6.505, 7.25], [4.645, 1.879, 11.398], [7.852, 10.403, 7.516], [9.179, 8.304, 10.438], [9.651, 4.77, 6.145], [9.295, 4.494, 7.718], [0.746, 6.655, 9.249], [6.132, 10.405, 5.558], [3.072, 6.178, 5.315], [8.642, 2.788, 12.419], [4.128, 8.732, 5.785], [7.008, 7.414, 7.335], [8.808, 6.131, 5.811], [6.715, 4.896, 8.1], [2.352, 7.602, 7.381], [9.043, 1.769, 15.47], [8.712, 0.802, 5.16], [0.062, 6.921, 13.403], [2.51, 1.845, 7.471], [8.981, 0.64, 9.696], [4.02, 9.552, 11.537], [0.069, 4.111, 11.057], [8.704, 1.686, 23.767], [0.716, 8.196, 18.171], [5.738, 10.36, 19.114], [2.004, 6.629, 18.2], [9.488, 9.529, 17.526], [8.674, 3.437, 21.812], [7.302, 1.191, 19.409], [10.425, 4.643, 20.165], [1.019, 8.672, 23.84], [3.67, 2.657, 14.323], [9.659, 7.189, 19.133], [0.201, 4.589, 17.63], [4.828, 5.174, 22.297], [8.707, 8.678, 23.776], [8.671, 10.425, 21.82], [10.254, 7.194, 16.489], [5.948, 3.427, 22.0], [3.458, 1.678, 23.779], [8.677, 6.936, 21.811], [4.735, 1.292, 20.186], [0.704, 6.93, 22.011], [0.618, 2.922, 19.084], [6.767, 3.497, 15.761], [1.642, 1.802, 20.339], [3.46, 8.669, 23.767], [7.418, 6.927, 23.393], [9.566, 1.923, 20.189], [10.084, 5.182, 22.298], [2.454, 3.59, 18.566], [6.248, 0.823, 14.256], [7.412, 3.432, 23.393], [3.425, 6.908, 21.819], [7.33, 7.194, 19.574], [2.132, 10.462, 20.193], [10.084, 8.677, 22.31], [3.418, 10.431, 21.822], [3.419, 3.418, 21.813], [3.458, 5.165, 23.773], [10.084, 1.68, 22.305], [1.017, 1.68, 23.835], [1.014, 5.18, 23.831], [7.415, 10.429, 23.401], [3.922, 7.425, 18.72], [5.532, 6.328, 19.396], [0.696, 3.43, 22.014], [2.169, 10.425, 23.41], [6.268, 8.675, 23.824], [0.697, 10.427, 22.027], [7.725, 3.131, 19.75], [4.167, 2.54, 18.645], [6.263, 5.178, 23.822], [8.411, 6.961, 14.735], [8.704, 5.186, 23.764], [8.35, 8.354, 16.198], [5.109, 2.016, 15.551], [4.518, 9.093, 17.664], [9.412, 9.738, 14.947], [2.167, 6.922, 23.404], [0.041, 0.409, 16.07], [4.27, 6.255, 17.08], [4.827, 1.679, 22.303], [2.401, 8.723, 19.258], [6.265, 1.685, 23.826], [8.439, 3.305, 17.858], [8.028, 5.232, 19.384], [4.836, 8.673, 22.3], [9.094, 0.133, 19.246], [5.943, 10.428, 22.016], [9.5, 4.495, 15.22], [2.168, 3.426, 23.402], [5.95, 6.924, 22.002], [4.93, 8.784, 20.17], [4.857, 8.82, 13.874], [2.466, 4.999, 16.812], [7.297, 9.336, 13.063], [2.906, 0.722, 18.361], [8.559, 7.535, 12.533], [0.173, 9.509, 19.888], [5.836, 3.613, 19.148], [10.048, 6.162, 15.052], [1.614, 9.504, 16.722], [2.565, 7.831, 13.223], [4.339, 3.54, 16.823], [5.359, 1.217, 17.541], [9.758, 5.485, 18.797], [8.512, 0.89, 13.367], [8.496, 3.308, 16.057], [3.845, 0.399, 15.564], [6.033, 5.087, 17.418], [7.506, 9.211, 19.365], [1.539, 5.793, 14.881], [7.381, 7.067, 17.573], [10.463, 1.335, 17.929], [3.265, 10.157, 16.97]]}, "structure_after_r2SCAN": {"cell_angstrom": [10.5, 10.5, 29.0], "elements": "Si Si Si O Si O Si O O O O Si Si Si Si O O Si O Si Si O O Si O Si O O Si O O Si O Si O Si Si O Si Si Si O O O O O O O O Si O O O O Si O O O O O O O O O O O O O O O O O O Hf Hf O O O O O O O O O Hf O O O O O O O O Hf O O O Hf O Hf O O Hf O Hf Hf Hf O O O Hf O O Hf Hf O O Hf O O Hf Hf O O O Hf Hf O O Hf Hf O Hf O O O O Hf Hf O O Hf O O O Dy O O Dy O O Ge O O O O Ge Dy Ge O Dy O O O O Ge", "tags": "1011110001110111010111011010011010000100011100000101010010010000010101112111121121112221222121112212112211222222221122221121211112112121121212211111111111111111111111", "positions_angstrom": [[4.184, 8.377, 12.565], [4.583, 10.281, 6.084], [4.603, 6.178, 10.482], [10.142, 10.386, 11.926], [2.561, 2.055, 13.731], [8.274, 3.88, 10.027], [7.96, 3.932, 8.47], [3.571, 0.845, 5.327], [2.392, 4.998, 7.589], [2.751, 0.849, 12.639], [5.809, 6.842, 9.621], [1.868, 6.563, 13.292], [2.43, 1.911, 5.844], [3.692, 0.631, 11.356], [4.338, 3.155, 10.357], [3.034, 0.728, 9.86], [4.439, 0.126, 7.687], [1.649, 4.041, 11.64], [9.932, 1.533, 7.343], [9.04, 4.098, 11.457], [9.918, 10.028, 10.42], [4.716, 7.006, 11.871], [4.771, 2.489, 8.865], [6.435, 9.722, 14.122], [4.998, 4.598, 10.672], [3.667, 1.329, 8.489], [3.23, 6.359, 9.639], [2.744, 3.464, 5.415], [8.448, 7.494, 6.641], [1.675, 1.505, 14.963], [6.956, 9.275, 15.585], [3.612, 7.319, 6.372], [2.221, 5.515, 12.125], [7.721, 10.218, 5.903], [0.664, 5.128, 5.723], [2.115, 6.365, 8.42], [6.062, 6.389, 8.11], [1.623, 3.143, 12.972], [2.249, 4.91, 5.964], [8.604, 1.15, 8.196], [9.87, 1.815, 5.739], [2.722, 3.452, 10.548], [0.555, 9.464, 9.34], [8.56, 5.541, 11.991], [9.361, 3.34, 5.402], [0.924, 1.578, 5.274], [7.606, 2.42, 8.012], [9.434, 7.773, 7.919], [8.337, 8.736, 5.601], [10.336, 7.992, 9.183], [4.711, 6.505, 7.25], [4.741, 1.91, 11.361], [7.852, 10.403, 7.516], [9.31, 8.373, 10.45], [9.651, 4.77, 6.145], [9.295, 4.494, 7.718], [0.759, 6.677, 9.254], [6.132, 10.405, 5.558], [3.072, 6.178, 5.315], [8.762, 2.837, 12.406], [4.128, 8.732, 5.785], [7.008, 7.414, 7.335], [8.808, 6.131, 5.811], [6.715, 4.896, 8.1], [2.352, 7.602, 7.381], [9.333, 1.804, 15.356], [8.712, 0.802, 5.16], [0.27, 6.938, 13.316], [2.51, 1.845, 7.471], [8.998, 0.655, 9.69], [4.204, 9.592, 11.485], [0.164, 4.172, 11.064], [9.143, 1.859, 23.57], [1.091, 8.309, 18.07], [6.138, 10.503, 18.911], [2.382, 6.749, 18.105], [9.848, 9.627, 17.404], [9.113, 3.61, 21.616], [7.705, 1.332, 19.196], [10.783, 4.796, 19.989], [1.458, 8.845, 23.644], [3.942, 2.785, 14.178], [10.008, 7.333, 19.001], [0.572, 4.763, 17.47], [5.267, 5.347, 22.1], [9.146, 8.851, 23.58], [9.11, 10.598, 21.624], [10.572, 7.295, 16.393], [6.387, 3.6, 21.804], [3.897, 1.851, 23.582], [9.116, 7.109, 21.614], [5.127, 1.407, 19.984], [1.143, 7.103, 21.814], [0.972, 3.071, 18.88], [7.102, 3.59, 15.647], [2.033, 1.976, 20.152], [3.898, 8.842, 23.57], [7.857, 7.1, 23.196], [9.964, 2.074, 20.024], [10.523, 5.355, 22.101], [2.808, 3.722, 18.383], [6.519, 0.88, 14.12], [7.851, 3.605, 23.196], [3.864, 7.08, 21.622], [7.622, 7.34, 19.489], [2.525, 10.639, 20.014], [10.523, 8.85, 22.113], [3.857, 10.604, 21.625], [3.858, 3.591, 21.616], [3.896, 5.338, 23.576], [10.523, 1.852, 22.108], [1.456, 1.853, 23.638], [1.453, 5.353, 23.634], [7.854, 10.602, 23.204], [4.29, 7.536, 18.601], [5.848, 6.372, 19.313], [1.135, 3.602, 21.818], [2.608, 10.598, 23.213], [6.707, 8.848, 23.628], [1.136, 10.6, 21.83], [8.097, 3.273, 19.58], [4.53, 2.679, 18.462], [6.702, 5.351, 23.625], [8.673, 6.986, 14.73], [9.143, 5.359, 23.567], [8.66, 8.46, 16.111], [5.417, 2.144, 15.38], [4.854, 9.217, 17.528], [9.711, 9.788, 14.828], [2.606, 7.094, 23.207], [0.347, 0.467, 15.958], [4.636, 6.393, 16.958], [5.266, 1.852, 22.106], [2.8, 8.872, 19.14], [6.704, 1.858, 23.629], [8.856, 3.423, 17.713], [8.362, 5.381, 19.203], [5.274, 8.846, 22.103], [9.485, 0.263, 19.116], [6.382, 10.601, 21.819], [9.837, 4.537, 15.092], [2.607, 3.598, 23.205], [6.389, 7.097, 21.805], [5.422, 8.88, 19.986], [5.084, 8.864, 13.807], [2.844, 5.144, 16.674], [7.524, 9.362, 12.966], [3.248, 0.877, 18.166], [8.747, 7.534, 12.519], [0.559, 9.63, 19.755], [6.223, 3.716, 18.955], [10.338, 6.216, 15.001], [1.961, 9.579, 16.598], [2.726, 7.924, 13.148], [4.686, 3.679, 16.656], [5.712, 1.344, 17.352], [10.092, 5.638, 18.63], [8.754, 0.912, 13.285], [8.821, 3.366, 15.916], [4.182, 0.511, 15.406], [6.406, 5.225, 17.275], [7.908, 9.347, 19.218], [1.811, 5.877, 14.793], [7.646, 7.226, 17.492], [10.826, 1.434, 17.785], [3.603, 10.264, 16.812]]}, "notes_on_the_results": {"known_limit": "Where our DFT code holds a lanthanide's 4f shell in the core, it uses pslibrary's PAW files with an added f projector. That projector was set by agreement with VASP, so a repeat in VASP isn't wholly independent. "}, "run_times": ["melt and quench of 2 cells with the learned potential PET-MAD, 64 runs (166 atoms): 1,964 to 5,375 s each on 4 vCPUs (AMD EPYC, Intel Xeon).", "r²SCAN relaxation in our DFT code, 128 runs (166 atoms): 105 to 1,311 s each on 16 vCPUs (AMD EPYC, Intel Xeon).", "HSE06 single point in our DFT code, 4 runs (166 atoms): 472 to 553 s each on 16 vCPUs (AMD EPYC)."]}